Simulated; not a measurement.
{"formula": "Y3Ni7Cu2", "space_group": "R-3m", "property": "optical response and colour of a metal", "method": {"name": "r²SCAN", "program": "dft", "known_error": "In our tests on 21 metals, its reflectance near 633 nm missed the measured one by 4 percentage points in the median, but by 19 to 28 in copper, TiN and AuAl₂, and in an earlier test by 38 in VN."}, "notes": ["The spectrum is that of independent particles, without local fields or spin–orbit coupling. The free electrons' damping isn't calculated, but taken as 0.1 eV. The transitions between bands are smeared by 0.1 eV, and their lifetimes, which would smooth peaks and dips, are left out.", "A reflectance is a flat surface's at normal incidence, and the colour is that of its mirror reflection in daylight. They and ε are means over polarisations. The film is free-standing and has that mean ε, and the sunlight is AM1.5G. The sphere is far smaller than the wavelength, and a value for a range is a mean over photon energy.", "The lowest plasmon is taken as the first energy at which ε₁ rises through zero with an ε₂ under 2, or under 5 if that zero is sharp. The strongest peak of energy loss can lie far higher. Over 8 eV ε₁ often grazes zero, so the plasmon can be many eV wide, and another zero could have counted. Its energy hasn't been tested against measurement."], "structure": {"cell": {"a": 4.974, "c": 24.071}, "sites": [["Y", "3a", 0, 0, 0], ["Y", "6c", 0, 0, 0.1392], ["Ni", "3b", 0, 0, 0.5], ["Ni", "18h", 0.1662, 0.8338, 0.2506], ["Cu", "6c", 0, 0, 0.3335]], "relaxed_in": "r²SCAN", "starting_structure": "a calculated one from the Alexandria database"}, "values": {"unscreened_plasma_energy_of_free_electrons_eV": 2.68, "least_unscreened_plasma_energy_over_polarisations_eV": 2.61, "polarisation_of_plasmon_and_onset": "none, as they are those of the mean ε", "lowest_plasmon_eV": 10.24, "interband_onset_eV": null, "reflectance_percent": {"450 nm": 56, "550 nm": 58, "633 nm": 62, "650 nm": 64}, "permittivity_at_633_nm": {"ε1": -7.7, "ε2": 20}, "interband_ε2": {"0.5 eV": 98, "0.75 eV": 74, "1 eV": 55, "1.25 eV": 38, "1.5 eV": 30, "2 eV": 19, "3 eV": 12, "5 eV": 7.4}, "plasmonic_quality_−ε1/ε2_at_633_nm": 0.39, "colour_CIELAB": {"L*": 81, "a*": 1, "b*": 3, "C*": 3}, "sunlight_absorbed_by_an_opaque_piece_percent": 36, "daylight_through_a_10_nm_film_percent": 24, "width_of_hyperbolic_range_eV": 0.0, "absorption_of_a_small_sphere_in_water_um2_per_um3": {"400 to 700 nm": 17, "700 to 1350 nm": 4.0}, "mean_interband_ε2_from_800_to_2500_nm": 56}, "ground_state": {"method": "r²SCAN", "program": "dft", "energy_above_hull_meV_per_atom": 0, "magnetic_order": "none"}, "notes_on_the_results": {"notes": ["The free electrons' plasma energy is 2.68 eV (2.6 across c and 2.8 along c). The mean ε₁ first rises through zero at 0.33 eV, but with an ε₂ of 137 that is too damped to count as a plasmon. The lowest zero that is sharp, or has little loss, is the plasmon at 10.24 eV.", "The mean ε₂ of the transitions between bands is already over 1 at 0.3 eV, the lowest energy that is looked at, so no onset is given. A clear window, in which it stays under 1 just above the plasmon, is looked for only where the plasmon lies under 5 eV.", "At 633 nm, depending on the polarisation, it reflects 60% across c and 67% along c, a contrast of 8 points by the unrounded values.", "The absorption of a small sphere of it in water has no strong, clear peak between 0.5 and 5 eV, but rises to 70 μm² per μm³ by 5 eV. The sphere's plasmon needs ε₁ near −3.5 and a small ε₂.", "From 0.59 eV to 0.73 eV, ε₁ is negative for one polarisation and positive for another. But to count as hyperbolic it has to be larger in size than ε₂ in both, and no such range is 0.05 eV wide. Within that stretch it comes nearest at 0.67 eV, where ε is −1.9 + 73i across c and 2.1 + 97i along c."]}, "run_times": {"this_property": ["r²SCAN single point with independent-particle optics (12 atoms, 392 k-points, 204 bands, k·p interpolation between the k-points): 3.3 min on 4 vCPUs (AMD EPYC)."]}}